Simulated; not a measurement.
{"formula": "Ni2PtCu", "space_group": "Cmmm", "property": "relaxed structure and formation energy", "method": {"name": "r²SCAN", "program": "dft", "known_error": "On magnetic metals in our tests, it missed measured formation enthalpies by 0.08 eV per atom and volumes by 2% on average. Its competing phases and elements may have used any of our builds. Put on one zero, their energies agreed within 0.13 meV per atom in nine of ten, but about one magnetic run in fifty ended in another state."}, "notes": ["A learned potential took the relaxation's first steps, and DFT finished it. No distortion of lower symmetry was looked for, except any that an order of spins or orbitals brings, so the crystal may be unstable against one.", "The values with spin–orbit coupling rest on a further run, with no atom moved and the spins started along c. All the others leave it out.", "The hull is built from a list of measured and predicted phases of these elements, in the same method. Most of those were relaxed by a learned potential and then loosely by DFT, which in a few left the potential's cell as it was.", "In our tests the cohesive energies of 22 transition metals missed by 0.4 eV per atom on average, and a compound carries its elements' errors in proportion.", "The states at the Fermi level are averaged over about 0.1 eV.", "The formation energy is relative to ferromagnetic fcc Ni, fcc Pt and fcc Cu.", "Our list of phases has no other structure of this formula, so none was compared.", "r²SCAN can give a metal moments that are too large, or that the real one lacks, and can choose the wrong order."], "structure": {"cell": {"a": 5.139, "b": 7.194, "c": 2.627}, "sites": [["Ni", "4e", 0.25, 0.25, 0], ["Pt", "2c", 0.5, 0, 0.5], ["Cu", "2d", 0, 0, 0.5]], "relaxed_in": "r²SCAN", "before_relaxation": {"source": "a calculated one from the Alexandria database", "space_group": "Cmmm", "cell": {"a": 5.205, "b": 7.259, "c": 2.644}, "sites": [["Ni", "4e", 0.25, 0.25, 0], ["Pt", "2c", 0.5, 0, 0.5], ["Cu", "2d", 0, 0, 0.5]]}}, "values": {"formation_energy_eV_per_atom": -0.058, "energy_above_hull_meV_per_atom": 54, "cohesive_energy_eV_per_atom": 4.78, "band_gap_eV": 0.0, "states_at_fermi_level_per_eV_per_atom": 0.85, "unenhanced_sommerfeld_coefficient_mJ_per_K2_per_mol_of_atoms": 2.01, "density_g_per_cm3": 12.86, "volume_Å3_per_atom": 12.14, "magnetic_order": "ferromagnetic", "kind_of_order_is_decided_in_this_method": true, "net_moment_μB_per_formula_unit": 1.44, "formation_energy_with_spin_orbit_eV_per_atom": -0.059, "band_gap_with_spin_orbit_eV": 0.0, "states_at_fermi_level_with_spin_orbit_per_eV_per_atom": 0.88, "dimensions_of_bonding": 3, "is_polar": false, "nearest_neighbours_Å": {"Ni–Ni": 2.57, "Pt–Cu": 2.57}, "neighbours": {"Ni": "4 Ni (2 at 2.57 and 2 at 2.63 Å), 4 Cu at 2.57 Å and 4 Pt at 2.57 Å [cuboctahedron]", "Pt": "2 Cu at 2.57 Å, 8 Ni at 2.57 Å and 2 Pt at 2.63 Å [cuboctahedron]", "Cu": "2 Pt at 2.57 Å, 8 Ni at 2.57 Å and 2 Cu at 2.63 Å [cuboctahedron]"}, "lowest_mixture_of_other_formulas": [{"formula": "Ni3Pt", "space_group": "Pm-3m", "share_of_atoms": 0.667, "formation_energy_eV_per_atom": -0.09, "structure_is_from": "the Materials Project"}, {"formula": "PtCu3", "space_group": "Pm-3m", "share_of_atoms": 0.333, "formation_energy_eV_per_atom": -0.158, "structure_is_from": "the Materials Project"}], "energy_above_that_mixture_meV_per_atom": 54}, "run_times": {"relaxation_and_ground_state": ["The learned potential PET-OMat, first guess at the structure, which DFT may not use (4 atoms): 9 s on 4 vCPUs (AMD EPYC).", "r²SCAN single point, 12 runs: from 6 s (4 atoms, 225 k-points, spin-polarised) to 67 s (8 atoms, 336 k-points, spin-polarised, light settings) on 4 vCPUs, summing to 4.6 min.", "r²SCAN single point, 3 runs (spin-polarised): from 24 s (16 atoms, 192 k-points, light settings) to 61 s (8 atoms, 2,366 k-points) on 16 vCPUs (Intel Xeon), summing to 1.9 min.", "r²SCAN relaxation (4 atoms, 686 k-points, spin-polarised, 4 steps): 17 s on 4 vCPUs (AMD EPYC).", "r²SCAN relaxation, 3 runs (spin-polarised): from 37 s (4 atoms, 4,732 k-points, 5 steps) to 46 s (8 atoms, 2,366 k-points, 5 steps) on 16 vCPUs (Intel Xeon), summing to 2.1 min.", "r²SCAN single point (8 atoms, 7×7×7 k-mesh, spin-polarised, light settings): 37 s on 4 vCPUs (AMD EPYC).", "r²SCAN single point with band energies (4 atoms, 4,732 k-points, bands at 708 k-points, spin-polarised): 28 s on 16 vCPUs (Intel Xeon).", "r²SCAN single point with density of states (4 atoms, 2,662 k-points, spin-polarised): 19 s on 16 vCPUs (Intel Xeon).", "r²SCAN+SOC single point with density of states (4 atoms, 2,662 k-points): 62 s on 16 vCPUs (Intel Xeon).", "Together these used 1.9 vCPU-hours."]}}